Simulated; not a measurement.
{"formula": "CdBeTe2", "space_group": "I-42d", "property": "band gap under pressure", "method": {"name": "r²SCAN+rVV10, from cells of slightly less and more volume with the shape and atoms relaxed, at 0 K", "program": "dft", "known_error": "In our tests of r²SCAN on nine mostly stiff crystals without moments, the gap's dE/d ln V was on average 1.0 eV from the measured one and its dE/dP 7 meV per GPa, though a soft crystal's error per GPa can be many times that."}, "notes": ["The slopes leave out spin–orbit coupling, which can change them.", "The remaining notes are on the crystal's structure and ground state.", "The gap in r²SCAN+rVV10 is typically 20 to 30% too narrow, by our tests.", "With spin–orbit coupling a gap in r²SCAN+rVV10 is usually too narrow, so it needn't be nearer the real one than the gap without."], "caution": "Some of these results are doubtful; see the notes after them.", "values": {"gap_slope_with_pressure_meV_per_GPa": null, "gap_slope_with_log_volume_eV": null, "least_direct_gap_slope_with_log_volume_eV": null, "hydrostatic_bulk_modulus_GPa": 50.8}, "structure": {"cell": {"a": 6.141, "c": 11.774}, "sites": [["Cd", "4a", 0, 0, 0], ["Be", "4b", 0, 0, 0.5], ["Te", "8d", 0.3002, 0.25, 0.125]], "relaxed_in": "r²SCAN+rVV10", "starting_structure": "a calculated one from the Alexandria database"}, "ground_state": {"method": "r²SCAN+rVV10", "program": "dft", "energy_above_hull_meV_per_atom": 18, "band_gap_eV": 2.3, "band_gap_with_spin_orbit_eV": 2.04, "magnetic_order": "none"}, "notes_on_the_results": {"notes": ["With 2% less and more volume (steps of 0.02 in ln V), and the shape and atoms relaxed, the pressure changes by +1.06 and −0.97 GPa, which is a bulk modulus of 50.8 GPa. Each 1% of volume changes a by 0.30% and c by 0.40%.", "The r²SCAN+rVV10 gap changes by −40 meV when squeezed and by −42 meV when stretched. Those make no single slope. The squeezed side alone gives a dE/d ln V of 2.00 eV and the stretched side −2.12, and neither counts as a result.", "The least direct gap changes by −20 meV when squeezed and by −86 meV when stretched. Those make no single slope. The squeezed side alone gives a dE/d ln V of 1.00 eV and the stretched side −4.29, and neither counts as a result."]}, "run_times": {"this_property": ["r²SCAN+rVV10 relaxation in a fixed cell, 5 runs (8 atoms, 200 k-points): from 7 s (1 step) to 11 s (3 steps) on 16 vCPUs (AMD EPYC), summing to 44 s.", "r²SCAN+rVV10 single point with band energies, 3 runs (8 atoms): from 14 s (36 k-points, bands at 32 k-points) to 17 s (75 k-points, bands at 38 k-points) on 4 vCPUs (AMD EPYC), summing to 46 s.", "Together these used 15 vCPU-minutes."]}}